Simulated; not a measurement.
{"series": "Ni(dmap)2* + H* → Ni(dmap)* + Hdmap* (Hdmap is 1-dimethylamino-2-propanol, C5H13NO) (dmap is 1-dimethylamino-2-propoxide, C5H12NO), on the clean faces of conductors", "what_changes": "the face", "about": "These values are gathered from the members' own records, and the series may have further members that aren't given here. A pair of members is compared in the methods that have both. The methods disagree on it if two put it in opposite orders, each by more than any stated margin, and it's otherwise too close to tell if one is within that margin. Signs are counted likewise. A percentage is null where the mean size is within the margin. Agreement between methods doesn't show that they're right.", "quantities": [{"quantity": "the reaction's energy, in eV", "methods_and_checks": ["Plane-wave PAW DFT. rev-vdW-DF2 made the structures and vibrations, from starts that learned potentials proposed, and r²SCAN+rVV10, optB88-vdW and RPBE are single points on those structures. optB88-vdW is close kin to rev-vdW-DF2, so their agreement shows little, and RPBE has no dispersion, so it binds large fragments too weakly. A star marks what is adsorbed. Each fragment is alone in its cell on a clean face, where a film that grows is crowded and rough. Energies are electronic, with no zero-point energy unless they say so. Against 9 binding energies of H, O and small molecules on Ru, Rh and Ir, derived from measurements, the mean absolute error was 0.33 eV (29% of the mean size) in rev-vdW-DF2, 0.49 (43%) in r²SCAN+rVV10, 0.33 (29%) in optB88-vdW and 0.29 (25%) in RPBE. In rev-vdW-DF2, all of them were too strong. RPBE's error is mostly that of NH₃ and two alkanes, which it binds too weakly or not at all. In rev-vdW-DF2, 7 differences between them of over 0.2 eV (0.61 on average) were 25% off, and 100% had the right sign. So rev-vdW-DF2 missed our pass mark (0.2 eV and 25%, with differences under 50% off and 85% right in sign). Trends between faces are barely tested. No measured case had a halogen, a precursor or a large ligand, or was on Mo or a compound. In all 26 whole reactions that were checked against tabulated enthalpies (of metal halides, carbonyls and RuO₄), all four methods put the way from the gaseous precursor to the film too far uphill, by a mean 1.6 to 1.9 eV a molecule (47% to 57% of the mean size). Their spread doesn't show this error, and how it's shared among the steps is unknown."], "members": [{"member": "Ni(111)", "rev-vdW-DF2": 0.39, "r²SCAN+rVV10": 0.66, "optB88-vdW": 0.41}, {"member": "NiAl(100)", "rev-vdW-DF2": 0.8, "r²SCAN+rVV10": 0.91, "optB88-vdW": 0.97}, {"member": "NiAl(110)", "note": "Ni(dmap)2* is taken as it lands from the gas, with no full bond from its Ni to the slab. A form with one may be much lower, and may be the one in which it lands on another face.", "rev-vdW-DF2": -0.63, "r²SCAN+rVV10": -0.05, "optB88-vdW": -0.51}, {"member": "NiSi(010)", "rev-vdW-DF2": -0.87, "r²SCAN+rVV10": -0.94, "optB88-vdW": -0.67}, {"member": "NiSi(111)", "rev-vdW-DF2": 0.25, "r²SCAN+rVV10": 0.35, "optB88-vdW": 0.41}, {"member": "NiSi₂(111)", "note": "Ni(dmap)2* is taken as it lands from the gas, with no full bond from its Ni to the slab. A form with one may be much lower, and may be the one in which it lands on another face.", "rev-vdW-DF2": -2.37, "r²SCAN+rVV10": -2.3, "optB88-vdW": -2.17}, {"member": "Ni₂Al₃(10-11)", "rev-vdW-DF2": 0.8, "r²SCAN+rVV10": 0.94, "optB88-vdW": 0.95}, {"member": "δ-Ni₂Si(100)", "note": "Ni(dmap)2* is taken as it lands from the gas, with no full bond from its Ni to the slab. A form with one may be much lower, and may be the one in which it lands on another face.", "rev-vdW-DF2": -1.42, "r²SCAN+rVV10": -1.26, "optB88-vdW": -1.38}]}, {"quantity": "the barrier, as the rise from the reactants to the highest of them, the top and the products, in eV"}]}